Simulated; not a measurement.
{"formula": "TlBO2", "space_group": "P4_1", "property": "core-level shift in X-ray photoemission", "of": {"line": "B 1s", "reference": "ZrB₂, in space group 191"}, "method": {"name": "r²SCAN without spin–orbit coupling, with a core electron taken out of one atom in a supercell of 64 atoms, and the valence electrons relaxed (ΔSCF). Our own script subtracts the reference crystal's result", "program": "VASP 6.6.1, with our DFT code and pydefect 0.10.1 for a charged supercell's images", "known_error": "In our tests on 16 lines of oxides with a gap, 11 shifts were 0.4 to 1.5 eV above the measured ones, by 1.1 on average, and the others, which were Ti's and those of the narrow-gap Bi₂O₂Se, were up to 0.8 below them."}, "notes": ["The hole leaves the supercell charged. The screening part includes a correction of +0.54 eV for its periodic images, with the electrons' permittivity of 3.7 to 4.0 that our DFT code gives in r²SCAN.", "Counted from the valence band's top, as the known error's measurements of such crystals are too, a shift tells as much of that top as of the atom's charge. Counted from the Fermi level, as most spectra are, the line would lie higher by up to that top's real distance from the conduction band. The top is r²SCAN's, whose error differs between kinds of state, so a small shift between two crystals with unlike tops may be the functional's.", "The sites of B are numbered as the structure lists them, and a value without a site is the mean over its atoms.", "A positive shift is a higher binding energy than the reference's. The initial-state part is from the level's depth in the ground state, and the screening part is positive where the hole is screened less well than in the reference. Satellites, vibrations and surfaces are left out.", "The level's depth is from the crystal's own cell, and the screening part from two runs of the supercell with the same settings, with the hole and without. There the hole's atom is a species of its own, and the others may have softer PAW files.", "The reference was calculated at its measured structure.", "The remaining notes are on the crystal's structure and ground state.", "The gap in r²SCAN is typically 20 to 30% too narrow, by our tests.", "With spin–orbit coupling a gap in r²SCAN is usually too narrow, so it needn't be nearer the real one than the gap without."], "values": {"binding_energy_from_the_valence_band_top_eV": 189.47, "binding_energy_shift_eV": 1.57, "initial_state_part_eV": -1.08, "screening_part_eV": 2.65, "binding_energy_from_the_valence_band_top_by_site_eV": {"B1": 189.08, "B2": 189.85}, "binding_energy_shift_by_site_eV": {"B1": 1.18, "B2": 1.95}, "initial_state_part_by_site_eV": {"B1": -1.43, "B2": -0.73}, "screening_part_by_site_eV": {"B1": 2.61, "B2": 2.68}, "counted_from": "the valence band's top", "reference_counted_from": "the Fermi level"}, "structure": {"cell": {"a": 7.423, "c": 9.381}, "sites": [["Tl", "4a", 0.0253, 0.2624, 0], ["Tl", "4a", 0.2664, 0.732, 0.1598], ["B", "4a", 0.1376, 0.5386, 0.7349], ["B", "4a", 0.406, 0.4532, 0.8847], ["O", "4a", 0.0411, 0.4504, 0.2134], ["O", "4a", 0.212, 0.499, 0.8666], ["O", "4a", 0.2545, 0.5736, 0.622], ["O", "4a", 0.4614, 0.5149, 0.025]], "relaxed_in": "r²SCAN", "starting_structure": "a measured one from the Crystallography Open Database"}, "ground_state": {"method": "r²SCAN", "program": "our DFT code", "energy_above_hull_meV_per_atom": 0, "magnetic_order": "none"}, "run_times": {"this_property": ["Our DFT code, r²SCAN DFPT permittivity and Born charges with their ground state (32 atoms, 3×3×3 k-mesh, further k-points of its own for the field's response): 18 s on 16 vCPUs (AMD EPYC).", "pydefect, image-charge correction: 2 s on 4 vCPUs (AMD EPYC).", "Its runs, timed or not, include those on its reference."]}}